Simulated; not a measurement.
{"formula": "Rb2KLaBr6", "space_group": "P2_1/c", "property": "Bader charges", "method": {"name": "r²SCAN+rVV10, with Bader's analysis of the density", "program": "our DFT code", "known_error": "In our tests on over 100 crystals, our DFT code's and VASP's mean charges of an element differed by 0.01 e in the median, and by about 0.3 e at most, in perchlorates, where our DFT code's match a calculation with all the electrons."}, "notes": ["A Bader charge is not an oxidation state: in a salt it's usually smaller, and in an alloy it also counts how the atoms share the space.", "Our own script averages the atoms' charges, and gives any maximum of the density on a bond between two like atoms of a non-metal or metalloid to those atoms.", "The remaining notes are on the crystal's structure and ground state.", "The gap of a halide in r²SCAN+rVV10 is typically 25 to 35% too narrow, by our tests."], "values": {"mean_charges_e": {"Rb": 0.86, "K": 0.84, "La": 2.02, "Br": -0.76}, "mean_basin_volumes_Å3": {"Rb": 29.8, "K": 21.4, "La": 21.5, "Br": 45.9}}, "structure": {"cell": {"a": 7.799, "b": 8.61, "c": 13.576, "beta": 122.87}, "sites": [["Rb", "4e", 0.2098, 0.0891, 0.747], ["K", "2a", 0, 0, 0], ["La", "2d", 0.5, 0, 0.5], ["Br", "4e", 0.136, 0.1767, 0.4452], ["Br", "4e", 0.2672, 0.7076, 0.4339], ["Br", "4e", 0.3869, 0.0457, 0.2582]], "relaxed_in": "r²SCAN+rVV10", "starting_structure": "a calculated one from the Alexandria database"}, "ground_state": {"method": "r²SCAN+rVV10", "program": "our DFT code", "energy_above_hull_meV_per_atom": 43, "magnetic_order": "none"}, "run_times": {"this_property": ["Our DFT code, r²SCAN+rVV10 single point with Bader charges (20 atoms, 60 k-points): 25 s on 16 vCPUs (Intel Xeon)."]}}